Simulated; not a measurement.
{"property": "hyperfine couplings of a paramagnetic defect, as ESR and ENDOR would see them", "host": "diamond", "formula": "C", "defect": "B on a site of C next to Si on a site of C", "symbol": "B_C–Si_C", "charge": 0, "spin_S": "1/2", "method": "Every coupling is calculated by DFT, and not measured, in the plane-wave PAW program VASP 6.6.1 (a patched build), with the tensors as in Szász, Hornos, Marsman and Gali (Phys. Rev. B 88, 075202). Each is under its method's name: the screened hybrid HSE06; DD-PBE0, an unscreened hybrid with a share of 1/ε∞ = 0.173 of exact exchange (with ε∞ from r²SCAN in our DFT code); the meta-GGA r²SCAN; or the GGA PBEsol. With less exact exchange a trapped carrier tends to spread further. The cell has 216 sites, on r²SCAN's lattice from our DFT code, with the Γ point alone, a cutoff of 400 eV and the PAW files B, C and Si_GW. The starting structure and the spin came from an earlier search over sites, shapes and spins, in r²SCAN and HSE06 in our DFT code. HSE06 relaxed it at that spin, aiming at forces under 0.05 eV/Å. Each method was then made self-consistent at that one structure and spin, from HSE06's orbitals. The contact term includes VASP's perturbative term for the core's polarisation at B and C, which VASP finds with a GGA's potential in every method. It leaves out the frozen core's polarisation at Si. The calculation is scalar-relativistic, with no spin–orbit coupling, and so has no g shift and no orbital term. It has no vibrations either. Nuclear spins, moments and abundances are from EasySpin's table, after Stone (IAEA INDC(NDS)-0658 and 0650).", "lab_check": "For nuclei other than transition-metal guests' own, the method passed its check against 73 measured couplings of 45 centres: HSE06's median error in a coupling's size was 7%, with 65 within 30%. DD-PBE0's was 7%, r²SCAN's 10% and PBEsol's 19%. HSE06's median error in 16 measured quadrupole couplings' sizes was 8%, and 58 of 71 centres had the point group of their source's model. Signs weren't checked, and many of the measured values were read from abstracts or from others' tables. Another 8 measured centres have no finished calculation.", "known_error": "In tests in HSE06 on a few centres, the largest coupling of the atom with the most spin changed by up to 7% in a cell twice as large (5 centres, in SiC, AlN, Si₃N₄ and HfO₂), by up to 3% with a higher cutoff and finer grids (9 centres), and by under 1% when relaxed further (10). In the first two of those tests, weaker couplings changed by up to 11% and 6%. All of those were at the Γ point. For five more centres in smaller cells of InGaZnO₄, In₂O₃ and ZnO, three of them at a mean-value point, the higher cutoff and finer grids changed none by over 4%. In narrower gaps the spin reaches further, and the errors are larger: for Se⁺ in Si, in PBEsol, 512 sites on a mesh changed the nearest Si's coupling by about 20%, and a weaker one by over a factor of two. Each PAW file was tested on a few small radicals or free ions, against all-electron X2C in PySCF in the same functional, with the coupling's operator by our own code. Each isotope below has VASP's error in a for the worst test with s-like spin, and for the worst with pure p or d spin, whose a comes from polarisation alone, where there was such a test. Those errors are percentages of the all-electron HSE06 value, and a positive one lies on the side away from zero. With p or d spin, much of r²SCAN's and PBEsol's difference from HSE06 in a is this error in the core's treatment, so b and the atoms' spins compare the functionals more fairly. The field gradients weren't tested in that way. Quadrupole couplings of B, Zn, Ga, Ge and In may be somewhat off. Searching 61 defects again, with three times the random moves, found a lower state at 7 of their 183 stable charges (4%).", "definitions": "Couplings are for H = S·A·I, with the state's whole spin S, and include the sign of the isotope's magnetic moment. The isotropic part a is the contact term. The axial part b is half of the dipolar principal value of largest size, so an axial tensor has a + 2b along its axis and a − b across it. At g = 2, 28.0 MHz splits a line by 1 mT. Vzz is the electric field gradient's principal value of largest size, and η is |Vxx − Vyy|/|Vzz|. In the methods other than HSE06, b and Vzz are from the principal values whose axes lie nearest to HSE06's. An atom's spin is the net spin, in electrons, of all the space that is nearer to it than to any other atom, so a vacancy's is shared among its neighbours. The parts by angular momentum are those within its PAW sphere, which misses much of a diffuse orbital and can take in some of a neighbour's. Places are in Å from the defect's middle. They and the axes are in the Cartesian frame of the primitive cell below. A small v is a vacancy.", "structure_in_HSE06": {"in_words": "One B lies 0.30 Å from a 4-fold site of C, with 3 C at 1.54 Å and 1 Si at 1.83 Å. One Si lies on a 4-fold site of C, with 3 C at 1.73 Å and 1 B at 1.83 Å. Those two atoms are 1.83 Å apart.", "atoms_as_element_x_y_z_spin": ["B 0.53 -0.53 0.53 0.31", "Si -0.53 0.53 -0.53 0.19", "C 1.29 -1.29 -0.59 0.04", "C 1.28 0.59 1.28 0.04", "C -0.59 -1.29 1.28 0.04", "C -1.53 1.53 0.47 0.02", "C 0.47 1.53 -1.53 0.02", "C -1.53 -0.47 -1.53 0.02"]}, "spin_on_all_atoms_by_element": {"HSE06": {"B": 0.31, "C": 0.5, "Si": 0.19}, "DD-PBE0": {"B": 0.3, "C": 0.52, "Si": 0.18}, "r²SCAN": {"B": 0.29, "C": 0.54, "Si": 0.17}, "PBEsol": {"B": 0.26, "C": 0.58, "Si": 0.16}}, "isotopes": {"²⁹Si": {"I": "1/2", "γ/2π_MHz/T": -8.465, "natural_abundance_percent": 4.6832, "tests_on_radicals": {"with s-like spin": {"all_electron_a_in_HSE06_MHz": -416, "VASP's_error_percent": {"HSE06": 1, "r²SCAN": -5, "PBEsol": 2}}, "with pure p spin": {"all_electron_a_in_HSE06_MHz": -145, "VASP's_error_percent": {"HSE06": 3, "r²SCAN": -15, "PBEsol": 8}}, "VASP's_error_in_b_in_HSE06_percent": -1}}, "¹¹B": {"I": "3/2", "γ/2π_MHz/T": 13.663, "Q_barn": 0.04059, "natural_abundance_percent": 80.1, "tests_on_radicals": {"with s-like spin": {"all_electron_a_in_HSE06_MHz": 375, "VASP's_error_percent": {"HSE06": 1, "r²SCAN": 2, "PBEsol": 4}}, "with pure p spin": {"all_electron_a_in_HSE06_MHz": -22.0, "VASP's_error_percent": {"HSE06": 99, "r²SCAN": -81, "PBEsol": 5}}, "VASP's_error_in_b_in_HSE06_percent": 2}}, "¹³C": {"I": "1/2", "γ/2π_MHz/T": 10.708, "natural_abundance_percent": 1.07, "tests_on_radicals": {"with s-like spin": {"all_electron_a_in_HSE06_MHz": 288, "VASP's_error_percent": {"HSE06": 1, "r²SCAN": 9, "PBEsol": 5}}, "with pure p spin": {"all_electron_a_in_HSE06_MHz": 83.2, "VASP's_error_percent": {"HSE06": 5, "r²SCAN": 40, "PBEsol": 19}}, "VASP's_error_in_b_in_HSE06_percent": 3}}}, "about_the_shells": "No symmetry was imposed on the runs. The approximate point group has those of the crystal's operations that keep the nearby atoms within 0.07 Å (0.2 Å in a flexible network, if its bonds match), and the main spins and their couplings within 15%, in HSE06 or on a mesh if one was run. Spins and tensors are averaged over it, since the supercell and its k-point often have less symmetry than the defect. Where they split like nuclei by more than that, the group found is too low. A shell is the nuclei of one element that lie about as far from the defect's middle and whose principal values match within about 5% of the largest, by symmetry or by chance. Its values are their mean, and its place, neighbours and axis are those of one of them. Only the defect's own atoms, those with the most spin and the most strongly coupled are given, and none that lies nearly as close to the defect's image in the next cell. The values are for one frozen structure, whose spin can be gathered on fewer atoms than ESR finds. A real centre that hops or tunnels between like distortions shows their average, and one on another of the host's sites may differ.", "approximate_point_group": "C3v", "shells": [{"nucleus": "²⁹Si", "count": 1, "role": "the defect's own", "place_Å": "-0.53 0.53 -0.53", "from_the_nearest_atom_with_the_most_spin_Å": 1.83, "neighbours": "3 C at 1.73 Å and 1 B at 1.83 Å", "spin_on_each_atom": {"HSE06": 0.192, "DD-PBE0": 0.184, "r²SCAN": 0.173, "PBEsol": 0.159}, "spin_in_its_sphere_in_HSE06": {"s": 0.019, "p": 0.144, "d": 0.021}, "isotropic_a_MHz": {"HSE06": -147, "DD-PBE0": -136, "r²SCAN": -141, "PBEsol": -115}, "axial_b_MHz": {"HSE06": -49.4, "DD-PBE0": -47.6, "r²SCAN": -44.3, "PBEsol": -40.9}, "principal_values_in_HSE06_MHz": [-245, -97.2, -97.2], "axis_of_b_in_HSE06": "0.58 -0.58 0.58"}, {"nucleus": "¹¹B", "count": 1, "role": "the defect's own and the one with the most spin in HSE06", "place_Å": "0.53 -0.53 0.53", "neighbours": "3 C at 1.54 Å and 1 Si at 1.83 Å", "spin_on_each_atom": {"HSE06": 0.311, "DD-PBE0": 0.301, "r²SCAN": 0.289, "PBEsol": 0.258}, "spin_in_its_sphere_in_HSE06": {"s": 0.014, "p": 0.223}, "isotropic_a_MHz": {"HSE06": 23.4, "DD-PBE0": 22.3, "r²SCAN": 44.3, "PBEsol": 16.9}, "core's_part_of_a_in_HSE06_MHz": -38.2, "axial_b_MHz": {"HSE06": 28.7, "DD-PBE0": 27.7, "r²SCAN": 27.2, "PBEsol": 23.5}, "principal_values_in_HSE06_MHz": [80.7, -5.27, -5.27], "axis_of_b_in_HSE06": "-0.58 0.58 -0.58", "quadrupole_coupling_eQVzz/h_MHz": {"HSE06": 1.78, "DD-PBE0": 1.68, "r²SCAN": 1.46, "PBEsol": 1.34}, "η_in_HSE06": 0.0}, {"nucleus": "¹³C", "count": 3, "place_Å": "2.16 -2.16 0.35", "from_the_nearest_atom_with_the_most_spin_Å": 2.31, "neighbours": "4 C at 1.53 to 1.55 Å", "spin_on_each_atom": {"HSE06": 0.043, "DD-PBE0": 0.043, "r²SCAN": 0.043, "PBEsol": 0.041}, "spin_in_its_sphere_in_HSE06": {"s": 0.004, "p": 0.028}, "isotropic_a_MHz": {"HSE06": 24.5, "DD-PBE0": 23.3, "r²SCAN": 26.5, "PBEsol": 19.5}, "core's_part_of_a_in_HSE06_MHz": -5.76, "axial_b_MHz": {"HSE06": 5.92, "DD-PBE0": 5.89, "r²SCAN": 6.08, "PBEsol": 5.54}, "principal_values_in_HSE06_MHz": [36.3, 18.7, 18.5], "axis_of_b_in_HSE06": "-0.61 0.61 -0.50"}, {"nucleus": "¹³C", "count": 3, "place_Å": "-1.53 -0.47 -1.53", "from_the_nearest_atom_with_the_most_spin_Å": 2.9, "neighbours": "3 C at 1.52 to 1.53 Å and 1 Si at 1.73 Å", "spin_on_each_atom": {"HSE06": 0.022, "DD-PBE0": 0.023, "r²SCAN": 0.022, "PBEsol": 0.022}, "spin_in_its_sphere_in_HSE06": {"s": 0.001, "p": 0.014}, "isotropic_a_MHz": {"HSE06": 6.19, "DD-PBE0": 5.65, "r²SCAN": 6.79, "PBEsol": 4.09}, "core's_part_of_a_in_HSE06_MHz": -2.98, "axial_b_MHz": {"HSE06": 3.44, "DD-PBE0": 3.41, "r²SCAN": 3.46, "PBEsol": 3.21}, "principal_values_in_HSE06_MHz": [13.1, 2.77, 2.74], "axis_of_b_in_HSE06": "0.70 0.15 0.70"}, {"nucleus": "¹³C", "count": 3, "place_Å": "3.04 -3.04 -0.54", "from_the_nearest_atom_with_the_most_spin_Å": 3.71, "neighbours": "4 C at 1.53 to 1.54 Å", "spin_on_each_atom": {"HSE06": 0.012, "DD-PBE0": 0.013, "r²SCAN": 0.013, "PBEsol": 0.013}, "spin_in_its_sphere_in_HSE06": {"s": 0.001, "p": 0.008}, "isotropic_a_MHz": {"HSE06": 8.24, "DD-PBE0": 7.94, "r²SCAN": 8.82, "PBEsol": 6.93}, "core's_part_of_a_in_HSE06_MHz": -1.53, "axial_b_MHz": {"HSE06": 1.88, "DD-PBE0": 1.88, "r²SCAN": 2.01, "PBEsol": 1.84}, "principal_values_in_HSE06_MHz": [12.0, 6.42, 6.3], "axis_of_b_in_HSE06": "0.66 -0.66 -0.35"}, {"nucleus": "¹³C", "count": 3, "place_Å": "1.29 -1.29 -0.59", "from_the_nearest_atom_with_the_most_spin_Å": 1.54, "neighbours": "3 C at 1.53 to 1.55 Å and 1 B at 1.54 Å", "spin_on_each_atom": {"HSE06": 0.036, "DD-PBE0": 0.036, "r²SCAN": 0.033, "PBEsol": 0.037}, "spin_in_its_sphere_in_HSE06": {"s": 0.001, "p": 0.02}, "isotropic_a_MHz": {"HSE06": 0.99, "DD-PBE0": 0.66, "r²SCAN": 1.85, "PBEsol": 0.3}, "core's_part_of_a_in_HSE06_MHz": -4.54, "axial_b_MHz": {"HSE06": 5.4, "DD-PBE0": 5.38, "r²SCAN": 5.51, "PBEsol": 5.03}, "principal_values_in_HSE06_MHz": [11.8, -4.86, -3.95], "axis_of_b_in_HSE06": "0.70 -0.70 -0.14"}, {"nucleus": "¹³C", "count": 3, "place_Å": "-2.34 0.52 -2.35", "from_the_nearest_atom_with_the_most_spin_Å": 4.2, "neighbours": "4 C at 1.53 to 1.55 Å", "spin_on_each_atom": {"HSE06": 0.015, "DD-PBE0": 0.015, "r²SCAN": 0.015, "PBEsol": 0.015}, "spin_in_its_sphere_in_HSE06": {"s": 0.001, "p": 0.01}, "isotropic_a_MHz": {"HSE06": 5.42, "DD-PBE0": 5.09, "r²SCAN": 6.07, "PBEsol": 4.08}, "core's_part_of_a_in_HSE06_MHz": -2.19, "axial_b_MHz": {"HSE06": 2.26, "DD-PBE0": 2.29, "r²SCAN": 2.44, "PBEsol": 2.32}, "principal_values_in_HSE06_MHz": [9.93, 3.2, 3.11], "axis_of_b_in_HSE06": "0.62 -0.47 0.62"}, {"nucleus": "¹³C", "count": 3, "place_Å": "3.92 -0.35 3.92", "from_the_nearest_atom_with_the_most_spin_Å": 4.8, "neighbours": "4 C at 1.53 to 1.54 Å", "spin_on_each_atom": {"HSE06": 0.006, "DD-PBE0": 0.006, "r²SCAN": 0.007, "PBEsol": 0.007}, "spin_in_its_sphere_in_HSE06": {"s": 0.001, "p": 0.004}, "isotropic_a_MHz": {"HSE06": 3.2, "DD-PBE0": 3.09, "r²SCAN": 3.77, "PBEsol": 2.72}, "core's_part_of_a_in_HSE06_MHz": -0.85, "axial_b_MHz": {"HSE06": 0.94, "DD-PBE0": 0.97, "r²SCAN": 1.12, "PBEsol": 1.07}, "principal_values_in_HSE06_MHz": [5.07, 2.28, 2.24], "axis_of_b_in_HSE06": "0.66 -0.36 0.66"}], "agreement_between_methods": {"about": "Each is against HSE06. The overlap is 1 − Σ|s − s′|/Σ(|s| + |s′|) over all atoms, and is 1 where their spins are the same. The counts and the mean are over the shells above that have a principal value of 5 MHz or more in HSE06, and the mean is of the changes' sizes, in the principal value whose axis lies nearest to that of HSE06's largest.", "DD-PBE0": {"overlap_of_the_atoms'_spins": 0.98, "shells_with_the_same_sign_of_a": "8 of 8", "same_strongest_shell": true, "mean_change_in_the_largest_principal_value_percent": 3}, "r²SCAN": {"overlap_of_the_atoms'_spins": 0.95, "shells_with_the_same_sign_of_a": "8 of 8", "same_strongest_shell": true, "mean_change_in_the_largest_principal_value_percent": 11}, "PBEsol": {"overlap_of_the_atoms'_spins": 0.91, "shells_with_the_same_sign_of_a": "8 of 8", "same_strongest_shell": true, "mean_change_in_the_largest_principal_value_percent": 14}}, "host_crystal": {"space_group": "Fd-3m", "primitive_cell_Å": ["0.0000 1.7799 -1.7799", "-1.7799 -1.7799 0.0000", "0.0000 1.7799 1.7799"], "supercell_matrix": [[-3, 0, 3], [-3, 0, -3], [-3, -6, -3]], "nearest_image_Å": 10.7}, "run_times": ["a rough start in PBEsol or PBEsol+U, an HSE06 relaxation, and the couplings in HSE06 and then in the three other methods, in VASP (216 atoms): 2,322 s on 16 vCPUs (Intel Xeon)."]}